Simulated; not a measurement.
{"formula": "Cs3RbMg2Cl8", "space_group": "P-3m1", "property": "spin–orbit splittings at the band edges", "method": {"name": "r²SCAN with spin–orbit coupling", "program": "dft", "known_error": "In our tests on 11 semiconductors with no atom heavier than tellurium, r²SCAN's split-off energies were typically 5% under the measured ones (in Carrier and Wei, arXiv:cond-mat/0403409), while its gaps are usually too narrow, and its spin splittings have had only one test against measurement (Sakano et al., arXiv:1205.3005)."}, "notes": ["The bands, and so the gap, were made self-consistent with spin–orbit coupling, with no atom moved.", "The crystal has an inversion, which with time reversal keeps every level twofold, so no band's spins are split.", "The remaining notes are on the crystal's structure and ground state.", "The gap of a halide in r²SCAN+rVV10 is typically 25 to 35% too narrow, by our tests."], "values": {"r²SCAN_gap_without_the_coupling_eV": 5.67, "r²SCAN_gap_with_the_coupling_eV": 5.63, "valence_top_at": "Γ", "conduction_bottom_at": "Γ", "valence_spin_splitting_meV": 0, "valence_spin_splitting_coefficient_α_eV_Å": 0, "conduction_spin_splitting_meV": 0, "conduction_spin_splitting_coefficient_α_eV_Å": 0}, "structure": {"cell": {"a": 7.562, "c": 9.811}, "sites": [["Cs", "1a", 0, 0, 0], ["Cs", "2d", "1/3", "2/3", 0.378], ["Rb", "1b", 0, 0, 0.5], ["Mg", "2d", "1/3", "2/3", 0.8123], ["Cl", "2d", "1/3", "2/3", 0.0448], ["Cl", "6i", 0.1732, 0.8268, 0.7084]], "relaxed_in": "r²SCAN+rVV10", "starting_structure": "a calculated one from the Alexandria database"}, "ground_state": {"method": "r²SCAN+rVV10", "program": "dft", "energy_above_hull_meV_per_atom": 77, "magnetic_order": "none"}, "notes_on_the_results": {"notes": ["Without the coupling, neither edge is a threefold level that lies clear of the other bands, so no split-off energy is given."]}, "run_times": {"this_property": ["r²SCAN single point, 2 runs (14 atoms): 11 s (18 k-points) and 19 s (100 k-points) on 4 vCPUs (Intel Xeon).", "r²SCAN single point with band energies, 2 runs (14 atoms, 18 k-points): 11 s (bands at 6 k-points) and 21 s (bands at 24 k-points) on 4 vCPUs (Intel Xeon).", "r²SCAN+SOC single point with band energies (14 atoms, 18 k-points, with a search for the band edges over many further k-points): 12 s on 16 vCPUs (Intel Xeon).", "Together these used 7.3 vCPU-minutes."]}}